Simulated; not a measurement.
{"formula": "Hf2PtAl3", "space_group": "R-3m", "property": "orbital make-up of the electronic states", "method": {"name": "r²SCAN, with Löwdin's projections of the states", "program": "our DFT code", "known_error": "In our tests on 61 crystals, our DFT code and VASP agreed within 0.05 eV on a centre and 1 point on a share nine times in ten, but another choice of orbitals often changes a share by 10 to 60% of itself, and typically moves a centre by 0.1 eV, or by 0.3 for an early metal's d and 0.7 for a metal's p."}, "notes": ["Our DFT code projects the states on free atoms' orbitals, made orthogonal by Löwdin's method, and our own script averages over energy, so counts and shares are approximate.", "A shell's centre is the mean energy of the middle 80% of its filled states, over all its element's atoms, and its marks are the means around their 10% and 90% points. Its count includes its share of the bonds, so a formally empty shell has one too.", "Energies are from the Fermi level, and states are counted down to −12 eV, or −17 for Hf 5d and Al 3p. A shell may have gaps between its marks, so its centre is a mean and needn't be a level. Weight in a distant band can pull a mark far out, and the centre too.", "Densities of states are of both spins, and are converged to about 5%, except beside narrow peaks and in dips. Those at the Fermi level are averaged over about 0.1 eV, so beside a steep edge they take in its tail.", "The rest of the states lies in shells that aren't named, such as most elements' outer s, or in no orbital, as between the atoms. Most metals' empty p shells aren't projected on, so their neighbours' counts and shares take in part of that weight.", "These states are calculated without spin–orbit coupling, which would split Hf 5d and Pt 5d."], "caution": "The crystal's structure or ground state is in some doubt; see the notes after the results.", "values": {"filled_shells": {"Hf 5d": {"electrons_per_atom": 3.1, "centre_eV": -1.99, "lower_mark_eV": -5.7, "upper_mark_eV": -0.3}, "Pt 5d": {"electrons_per_atom": 8.9, "centre_eV": -4.36, "lower_mark_eV": -5.8, "upper_mark_eV": -2.1}, "Al 3p": {"electrons_per_atom": 2.4, "centre_eV": -3.75, "lower_mark_eV": -7.8, "upper_mark_eV": -0.9}}, "states_at_the_fermi_level_per_eV_per_atom": 0.35, "mean_states_per_eV_per_atom_in_ranges_from_the_fermi_level": {"−1.5 to 0 eV": 0.6, "−0.3 to 0 eV": 0.57, "0 to 0.3 eV": 0.56, "0 to 1.5 eV": 0.41}, "shares_at_the_fermi_level_percent": {"Hf 5d": 65, "Al 3p": 17, "Pt 5d": 8, "the rest": 10}, "states_at_the_fermi_level_per_eV_per_atom_of_its_element": {"Hf 5d": 0.69, "Pt 5d": 0.17, "Al 3p": 0.12}}, "structure": {"cell": {"a": 5.267, "c": 12.598}, "sites": [["Hf", "6c", 0, 0, 0.3742], ["Pt", "3a", 0, 0, 0], ["Al", "9d", 0.5, 0, 0.5]], "relaxed_in": "r²SCAN", "starting_structure": "a calculated one, made by putting other elements into a structure from the Materials Project or the Crystallography Open Database and relaxing it with the learned potential PET-OMat"}, "ground_state": {"method": "r²SCAN", "program": "our DFT code", "energy_above_hull_meV_per_atom": 9, "magnetic_order": "antiferromagnetic", "kind_of_order_is_decided_in_this_method": false}, "notes_on_the_results": {"notes": ["Within 1.5 eV of the Fermi level the density of states, per eV and atom and averaged over about 0.1 eV, is highest (0.85) at −0.45 eV. It stays above half of that from −2.58 to −0.03 eV, which reaches beyond those 1.5 eV. Within 1.5 eV of the Fermi level it is lowest (0.24) at +1.20 eV.", "The remaining notes are on the crystal's structure and ground state.", "The crystal lies 9 meV per atom above another structure of this formula, one from our own calculations in space group Ama2.", "The magnetic order is undecided, since the lowest states are too close to rank with confidence. Only some starts reach its moments, and DFT often gives such a metal moments that the real one lacks, so this one's may not be real.", "Spin–orbit coupling takes the ground state's density of states at the Fermi level from 0.35 to 0.46 per eV per atom.", "Spin–orbit coupling takes the ground state's largest spin moment from 0.22 to 0.07 μB."]}, "run_times": {"this_property": ["Our DFT code, r²SCAN single point with density of states, 2 runs (12 atoms, 8×8×8 k-mesh, 15×15×15 k-mesh for the density of states, spin-polarised): 51 to 62 s each on 16 vCPUs (AMD EPYC)."]}}